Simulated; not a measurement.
{"formula": "C16H4N4Cl4", "space_group": "P-1", "property": "refractive index and optical absorption", "method": {"name": "r²SCAN+rVV10 by independent particles, moved to HSE06's gap, without excitons, local fields, phonons or spin–orbit coupling", "program": "dft", "known_error": "In our tests on three crystals of molecules or rare-gas atoms the refractive index was 6 to 9% too high, partly because their relaxed cells are denser than the measured ones."}, "notes": ["Local fields, which are strong in a molecule or a molecular ion, would lower the index most along its bonds, and can halve the birefringence.", "The onsets rest on HSE06's gap, which is too narrow in such crystals, and leave out excitons, which lower a real edge and so take back much of that error, or reverse it. In our two tests, that gap lay 0.3 and 0.4 eV above the measured edge of absorption.", "Coordinates of k are in the reciprocal axes of the conventional cell."], "caution": "The crystal's structure or ground state is in some doubt; see the notes after the results.", "structure": {"cell": {"a": 5.737, "b": 6.115, "c": 10.249, "alpha": 81.53, "beta": 76.63, "gamma": 81.67}, "sites": [["C", "2i", 0.093, 0.3786, 0.1596], ["C", "2i", 0.1049, 0.6693, 0.2933], ["C", "2i", 0.1153, 0.9313, 0.4184], ["C", "2i", 0.1225, 0.1071, 0.5033], ["C", "2i", 0.132, 0.369, 0.6288], ["C", "2i", 0.1399, 0.6571, 0.7644], ["C", "2i", 0.2117, 0.5403, 0.1882], ["C", "2i", 0.2497, 0.5324, 0.6608], ["H", "2i", 0.3892, 0.5709, 0.1297], ["H", "2i", 0.4274, 0.5641, 0.6026], ["N", "2i", 0.2346, 0.8265, 0.3182], ["N", "2i", 0.2504, 0.2527, 0.522], ["Cl", "2i", 0.2271, 0.2207, 0.031], ["Cl", "2i", 0.2931, 0.8556, 0.7992]], "relaxed_in": "r²SCAN+rVV10", "starting_structure": "a measured one from the Crystallography Open Database"}, "values": {"refractive_index_at_long_wavelengths": 2.25, "electronic_permittivity": 5.08, "refractive_index_at_589_nm": 2.99, "refractive_index_at_589_nm_by_polarisation": {"at 48° from c": 1.64, "at 36° from a": 2.08, "at 33° from b": 4.44}, "birefringence_at_long_wavelengths": 1.393, "birefringence_at_589_nm": 2.805, "abbe_number": null, "onset_of_direct_absorption_at_1_per_μm_eV": 2.28, "onset_above_band_gap_eV": 0.03, "onset_of_direct_absorption_at_10_per_μm_eV": 2.3, "direct_absorption_at_589_nm_per_μm": 0, "efficiency_of_an_ideal_solar_cell_0.5_μm_thick_by_direct_absorption_percent": 16.7}, "ground_state": {"method": "r²SCAN+rVV10", "program": "dft", "energy_above_hull_meV_per_atom": 316, "magnetic_order": "none"}, "notes_on_the_results": {"notes": ["Every transition is moved up by 0.56 eV, which makes the least direct gap 2.28 eV, as in HSE06. The band gap in HSE06 is 2.25 eV, and without phonons nothing is absorbed between the two.", "The transition across r²SCAN+rVV10's least direct gap, at the zone-boundary point k = (0.5, 0, 0), is allowed: its Kane energy 2|p|²/m is 2.02 eV, as a mean over polarisations.", "Some polarisation reaches 1 per μm at 2.28 eV, and at 3.03 eV all of them do, a spread of 0.75 eV. The first polarisation lies at 25° from b and the last at 28° from a, 84° apart.", "Up to 9 eV, the mean ε₂, smoothed by 0.1 eV, has 5 peaks, of which the lowest in energy and the most prominent are 11 at 2.5 eV, 7.0 at 4.0 eV, 3.2 at 5.0 eV and 2.7 at 5.7 eV.", "The mean index doesn't rise from 656 nm to 486, where it is 2.68 and 2.37, so it has no Abbe number.", "Sunlight (AM1.5G) offers 9.8 mA/cm² above the band gap of 2.25 eV, of which a film 500 nm thick on a mirror, with no reflection at its front, absorbs 9.3. With only the radiative loss of a perfect absorber with that gap, a film's efficiency would be 16.7%.", "The remaining notes are on the crystal's structure and ground state.", "In our tests on crystals of molecules, so narrow a gap in r²SCAN+rVV10 was typically 25 to 40% narrower than HSE06's, which may itself be too narrow."]}, "run_times": {"this_property": ["HSE06 single point with band energies (28 atoms, 32 k-points, bands at 6 k-points): 23 s on 16 vCPUs (AMD EPYC).", "r²SCAN+rVV10 single point with independent-particle optics (28 atoms, 60 k-points, 135 bands, k·p interpolation between the k-points): 23 s on 16 vCPUs (AMD EPYC).", "r²SCAN+rVV10 single point with independent-particle optics (28 atoms, 60 k-points, 1 k-point for the optics, 39 empty bands): 19 s on 16 vCPUs (AMD EPYC).", "Together these used 17 vCPU-minutes."]}}